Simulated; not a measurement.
{"formula": "Sr5IrSnN2", "space_group": "P4/mmm", "property": "magnetic moments under pressure", "method": {"name": "r²SCAN+rVV10, from cells of slightly less and more volume with the shape and atoms relaxed, at 0 K", "program": "dft", "known_error": "In our tests of r²SCAN on three strongly magnetic metals, the net moment's fall with pressure was within 12% of the measured one in two of them, but three times too small in YFe₂, and in 29 crystals whose d ln m/d ln V was 1 or more, another meta-GGA found no magnetic order in half, and typically differed by a factor of two in the rest."}, "notes": ["The values leave out spin–orbit coupling.", "The remaining notes are on the crystal's structure and ground state.", "The magnetic orders were compared without spin–orbit coupling, which is strong on Ir, and can change which is lowest.", "r²SCAN+rVV10 can give a metal moments that are too large, or that the real one lacks, and can choose the wrong order."], "values": {"log_moment_slope_with_log_volume": 0.28, "hydrostatic_bulk_modulus_GPa": 51.4}, "structure": {"cell": {"a": 5.279, "c": 8.908}, "sites": [["Sr", "1a", 0, 0, 0], ["Sr", "4i", 0, 0.5, 0.2838], ["Ir", "1b", 0, 0, 0.5], ["Sn", "1c", 0.5, 0.5, 0], ["N", "2g", 0, 0, 0.2838]], "relaxed_in": "r²SCAN+rVV10", "starting_structure": "a calculated one from the Alexandria database"}, "ground_state": {"method": "r²SCAN+rVV10", "program": "dft", "energy_above_hull_meV_per_atom": 15, "magnetic_order": "antiferromagnetic"}, "notes_on_the_results": {"notes": ["With 2% less and more volume (steps of 0.02 in ln V), and the shape and atoms relaxed, in the same magnetic order, the pressure changes by +1.07 and −0.98 GPa, which is a bulk modulus of 51.4 GPa. Each 1% of volume changes a by 0.38% and c by 0.24%.", "The integral of the spin density's size, which is 0.29 μB per atom, changes by −0.61% when squeezed and by +0.51% when stretched, so d ln m/d ln V is 0.28."]}, "run_times": {"this_property": ["r²SCAN+rVV10 relaxation in a fixed cell, 5 runs (18 atoms, 196 k-points, spin-polarised): from 28 s (2 steps) to 60 s (4 steps) on 16 vCPUs, summing to 3.5 min."]}}